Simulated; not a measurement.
{"material": "amorphous Si₃₈Ba₂₈Pb₂₂Te₁₂ oxide", "nominal_atomic_percent": {"Ba": 11.2, "O": 60.0, "Pb": 8.8, "Si": 15.2, "Te": 4.8}, "how_its_cells_were_made": "The learned potential PET-MAD-S 1.6 cooled 6 melts of about 99 atoms (starting temperature 3600 to 4300 K) at 79 to 95 K/ps, with its pressure corrected to DFT's, to 45% of their starting temperature, and then to 300 K in a few ps. VASP, in r²SCAN+rVV10 without spin, then relaxed each glass's atoms and volume at 0 K. Springs kept the hot anions from pairing. So fast a quench leaves more disorder than a real glass has, and the composition may really crystallise or unmix.", "cell": "Number 2 of 6. One cell's values scatter about the glass's.", "atoms_in_the_cell": {"Ba": 11, "O": 60, "Pb": 9, "Si": 15, "Te": 5}, "structure": {"method": "A learned potential's quench, last relaxed in r²SCAN+rVV10 by our DFT code.", "cubic_cell_side_angstrom": 11.917, "positions_angstrom": {"Ba": [[8.51, 5.42, 6.13], [4.53, 7.76, 2.65], [10.82, 5.33, 1.85], [6.48, 6.83, 11.17], [5.66, 8.95, 6.4], [6.41, 0.89, 4.97], [3.23, 8.05, 9.44], [4.47, 3.01, 11.24], [6.49, 2.81, 8.43], [3.89, 4.38, 5.37], [0.78, 0.68, 11.65]], "O": [[8.12, 11.43, 3.47], [2.05, 8.4, 1.59], [11.64, 9.82, 3.41], [8.68, 11.37, 10.15], [3.4, 0.04, 0.07], [2.87, 5.58, 3.05], [11.76, 4.89, 11.22], [10.65, 9.59, 10.21], [9.02, 3.45, 1.22], [0.58, 8.32, 8.82], [10.8, 10.6, 7.45], [3.43, 3.1, 2.04], [5.26, 11.59, 7.23], [4.67, 5.27, 1.1], [11.12, 0.39, 3.46], [0.41, 0.99, 7.41], [3.51, 5.84, 7.77], [5.74, 2.0, 1.4], [2.18, 4.84, 9.82], [8.53, 7.86, 9.87], [0.87, 6.0, 7.86], [6.62, 7.08, 4.57], [10.68, 1.3, 10.06], [4.66, 9.36, 11.29], [3.19, 8.98, 7.1], [5.21, 4.89, 9.57], [10.45, 3.13, 6.93], [0.9, 10.91, 9.09], [4.61, 2.2, 6.52], [5.54, 7.31, 8.54], [8.17, 8.85, 3.28], [8.79, 5.15, 9.02], [1.2, 9.4, 11.14], [11.02, 11.08, 1.11], [7.05, 4.17, 11.5], [8.85, 1.24, 8.13], [0.76, 8.09, 6.24], [8.12, 1.97, 10.52], [10.42, 7.17, 7.49], [2.48, 8.99, 4.53], [5.9, 0.13, 10.82], [5.46, 3.13, 3.75], [2.17, 4.61, 0.53], [10.37, 3.17, 3.67], [9.13, 5.88, 11.61], [2.01, 3.69, 7.32], [4.2, 0.87, 3.33], [5.93, 5.08, 6.99], [11.49, 7.88, 0.79], [11.51, 2.28, 1.33], [4.01, 1.5, 9.12], [7.9, 2.76, 6.27], [9.83, 0.97, 5.65], [5.92, 10.08, 4.15], [1.43, 11.63, 2.17], [8.99, 6.28, 3.56], [1.66, 6.9, 11.33], [6.57, 10.26, 1.59], [1.29, 10.67, 6.38], [6.93, 6.94, 1.93]], "Pb": [[0.83, 7.89, 3.5], [9.73, 9.37, 0.44], [7.29, 0.29, 0.63], [11.85, 2.83, 8.67], [3.53, 10.97, 2.26], [8.95, 9.83, 8.58], [11.88, 2.05, 5.2], [6.82, 4.48, 2.1], [9.85, 10.65, 4.88]], "Si": [[2.0, 9.21, 6.07], [0.31, 11.31, 7.55], [7.71, 7.24, 3.35], [3.27, 4.73, 1.76], [5.16, 5.77, 8.22], [2.14, 5.02, 8.17], [1.09, 8.16, 0.33], [9.25, 2.02, 6.73], [0.08, 7.39, 7.54], [4.71, 2.23, 2.63], [1.36, 5.28, 11.19], [9.16, 0.93, 9.74], [0.26, 9.58, 9.79], [11.86, 11.15, 2.51], [7.15, 10.16, 3.1]], "Te": [[10.03, 1.88, 2.34], [8.86, 3.79, 11.22], [4.33, 11.08, 10.6], [3.75, 0.8, 7.4], [9.83, 6.5, 9.85]]}}, "density": {"method": "The volume that VASP's r²SCAN+rVV10 gave after the learned potential's quench.", "known_error": "It was 4% from the measured density (root mean square) in 45 oxide glasses and dense films.", "g_per_cm3": 5.29}, "thermal_conductivity": {"method": "Calculated by the harmonic theory of Allen and Feldman, in r²SCAN+rVV10 without spin, by our plane-wave PAW DFT code. That relaxed the cell's atoms again at its volume, to 0.003 eV/Å, and found its force constants by perturbation theory, at 500 eV and Γ. They were interpolated to 4×4×4 wavevectors, with the long-ranged forces of the Born charges. A mode's diffusivity sums its couplings to the others by the heat flux, and we gave that sum's delta function a Gaussian's standard deviation of 0.96 meV, which is four spacings of the lower half of the modes. The modes have Bose–Einstein statistics, and the structure is frozen at every temperature. Anharmonicity, the long free paths of sound waves, any electrons' heat and a film's interfaces are left out.", "known_error": "It usually reads low, and it failed its check on films. For about 55 bulk oxide glasses at room temperature, it gave a median 0.8 of the measured value, and 0.65 to 1.1 for eight in ten. About a quarter of those were measured as diffusivities, which we multiplied by our own heat capacities. For 19 oxide and nitride films the median was 0.8 too, but that range was 0.5 to 1.6, and it predicted the changes between one laboratory's films no better than assuming none. In–Zn and In–Ga–Zn oxides read 0.45 to 0.75, and no oxide of Hf or Zr could be checked. Other temperatures are nearly unchecked, and the cold values can be much lower still, as Si₃N₄'s was at 100 K.", "cautions": ["Some of these results are doubtful; see the notes after them."], "at_300_k_w_per_m_k": 0.402, "along_x_y_and_z_at_300_k_w_per_m_k": [0.346, 0.436, 0.425], "by_temperature_w_per_m_k": {"100 K": 0.264, "150 K": 0.322, "200 K": 0.359, "250 K": 0.384, "300 K": 0.402, "400 K": 0.426, "500 K": 0.441, "600 K": 0.45}, "notes_on_the_results": {"cautions": ["In this cell, some interpolated modes away from Γ are imaginary, and are left out."]}}, "dielectric_response": {"method": "Perturbation theory in r²SCAN+rVV10 by our DFT code, on a shifted 2×2×2 mesh, with the ions' part from the harmonic modes at Γ. One soft mode can dominate that part in a cell.", "known_error": "These weren't themselves checked against measurements. In 356 oxide cells both constants were a median 2% above those of a method in VASP, whose static constant erred by about 25% against measured oxides. That one was 1.6 to 1.8 times too high for five of nine films with much La or Zr, and only 0.4 to 0.6 of the four highest measured constants, those of Nb₂O₅, SrTa₂O₆, LaLuO₃ and a bismuth borate.", "electronic_dielectric_constant": 3.35, "static_dielectric_constant": 13.5, "mean_born_charges_e": {"Ba": 2.74, "O": -1.99, "Pb": 2.85, "Si": 3.14, "Te": 3.34}}, "run_times": ["r²SCAN+rVV10 relaxation, perturbation theory with a field and Allen–Feldman sums in our DFT code (100 atoms): 725 s on 16 vCPUs (AMD EPYC)."]}